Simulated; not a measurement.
{"formula": "Ra2In2O5", "space_group": "Ima2", "property": "point defect", "of": {"defect": "Cl on O's site", "site": ["O", "8c", 0.1366, 0.0491, 0.4784]}, "method": {"name": "r²SCAN supercell at one k-point, searched from several starting structures in PBEsol, relaxed in VASP, given its energies by single points in our DFT code, corrected for its size, and set against HSE06's band edges", "program": "VASP 6.6.1 for the supercells' structures, with our DFT code for their energies, our DFT code for the band edges and the permittivity, and pydefect 0.10.1 for the correction", "known_error": "Twenty donors' levels were 0.15 eV from measured ones on average, but the seven deeper than 0.1 eV were 0.4 off and the worst 1.4; formation energies were 0.5 eV off for Schottky and Frenkel pairs, nearly all in halides, and a like calculation of neutral oxygen vacancies was 0.8 eV off. All those tests but the oxygen vacancies' had VASP's energies for the supercells, and not our DFT code's. The cells weren't relaxed again in our DFT code, which would usually change the energies only slightly."}, "notes": ["Only the nearest neighbours are listed, so longer bonds may be left out.", "The remaining notes are on the crystal's structure and ground state.", "Nearly all the compounds of Ra from which the hull is built are copies of like elements' compounds, so a missing competing phase is likelier than usual.", "The gap of an oxide of Zn, Cd, In or tetravalent Sn in r²SCAN is often half the real one."], "values": {"host_band_gap_eV": 1.89, "stable_charges": [1, 0], "transition_levels": [{"charges": "+1/0", "above_valence_band_eV": 1.87, "below_conduction_band_eV": 0.01, "kind": "shallow donor"}], "formation_energy_with_fermi_level_at_valence_band_top_eV": {"+1": -0.3, "0": 1.57, "-1": 3.93}, "formation_energy_with_fermi_level_in_mid_gap_eV": 0.64, "growth_for_these_energies": {"favours_the_defect": "most", "chemical_potentials_from_elements_at_0_K_eV": {"Cl": -3.62, "O": -3.13}, "in_equilibrium_with": ["the phases into which the crystal would decompose, in its place", "solid Ra₃In₄O₉ (structure by analogy)", "solid Ra₃In₂O₆ (structure by analogy)", "solid RaIn₄ (structure by analogy)", "solid Ra₂InO₃Cl (structure by analogy)"]}}, "structure": {"cell": {"a": 16.945, "b": 6.203, "c": 6.092}, "sites": [["Ra", "8c", 0.1112, 0.0101, 0], ["In", "4a", 0, 0, 0.4961], ["In", "4b", 0.25, 0.5599, 0.0163], ["O", "4b", 0.25, 0.6521, 0.3433], ["O", "8c", 0.0064, 0.7459, 0.2497], ["O", "8c", 0.1366, 0.0491, 0.4784]], "relaxed_in": "r²SCAN", "starting_structure": "a guess, made by putting other elements into another crystal's structure, with its cell estimated from like compounds, by learned potentials and a fit to DFT's volumes"}, "ground_state": {"method": "r²SCAN", "program": "our DFT code", "energy_above_hull_meV_per_atom": 10, "magnetic_order": "none"}, "notes_on_the_results": {"notes": ["Charges from +1 to −1 were calculated, in a supercell of 72 atoms whose images lie 9.5 Å apart. There, at one mean-value k-point, away from Γ, VASP relaxed 13 defect structures with PBEsol, and then, with r²SCAN, the best at each charge that the defect held. A relaxation stops, often at its first step in the second functional, once it is predicted to gain under 4 meV more in the first or 8 meV in the second, and that gain is counted. One that runs out of steps may have up to 50 meV left. The size correction (after Kumagai and Oba) uses a static permittivity of 13.5 to 16.4 by axis. Of three sites it is on the one that is lowest at a charge of +1, by 0.84 and 1.06 eV in PBEsol. Its other charges were started only there, and on another site its levels may differ.", "Aligned by the mean electrostatic potential, HSE06's valence-band top lies 0.56 eV below r²SCAN's, and its conduction-band bottom 0.17 eV above r²SCAN's, whose gap is 1.15 eV with the supercell's settings. These values leave out spin–orbit coupling, which hardly changes the ground state's gap. Unless it is said below, a deep level stays put while those edges move, so its depth changes by that edge's shift.", "The formation energies and levels are from single points in our DFT code with r²SCAN, at the same k-point, on the structures that VASP relaxed: the perfect cell's and the defect's at charges of +1, 0 and −1. The elements' energies are our DFT code's too, as the chemical potentials are. The structures, the spins, the orbitals that decide which states count and the band masses are VASP's. So are r²SCAN's own gap and band edges above.", "The level (+1/0) is shallow: no deeper state of its electron was found by a search that began in PBEsol, and a hydrogen-like model with a calculated band mass of 0.23 free-electron masses binds it by roughly 0.015 eV. No negative state was found to be stable in the gap (though the crossing (+1/−1) lies only 0.23 eV inside the conduction band).", "At a charge of +1, it has 2 In at 2.43 to 2.86 Å and 3 Ra at 3.03 to 3.37 Å, where O had 2 In at 2.05 to 2.34 Å and 3 Ra at 2.77 to 3.22 Å, and lies 0.3 Å off the site.", "At a charge of −1 it or the atoms near it can rearrange, but the best such structure that was found misses being stable by 0.47 eV where it comes nearest: it has 2 In at 2.52 to 2.84 Å, 3 Ra at 3.00 to 3.28 Å and 1 O at 3.03 Å, where O had 2 In at 2.05 to 2.34 Å, 3 Ra at 2.77 to 3.22 Å and 1 O at 3.19 Å, and lies 0.3 Å off the site, and one O atom has moved 2.4 Å away from the defect's site.", "These energies put the crystal 10 meV per atom above its competing phases of other formulas, which is within the functional's error, so it is taken as level with them, which narrows the chemical potentials' range or fixes them.", "At a charge of −1 the extra electrons spread widely from each of the search's usual starting structures that settled in PBEsol, whose conduction band lies too low. So four distorted starting structures were relaxed again at a k-point where that band lies 0.81 eV higher. The lowest structure that kept those electrons localised was relaxed in r²SCAN at the usual k-point, and kept them there too.", "Cl₂ and O₂ are taken as no richer than at 1000 K and 1 bar, and all else is at 0 K. With the Fermi level less than 0.30 eV above the valence-band top its energy is below zero, so it would form until it had pushed the Fermi level back. The supercell's shape and volume were held, and the strain around this Cl reaches its images, so the formation energies may be too high or too low."]}, "run_times": {"this_property": ["Our DFT code, r²SCAN single point, 4 runs: from 44 s (18 atoms, 32 k-points) to 3.4 min (72 atoms, 1 k-point, charged cell) on 4 vCPUs, summing to 8.2 min.", "Our DFT code, r²SCAN single point (72 atoms, 1 k-point, spin-polarised): 1.7 min on 16 vCPUs (Intel Xeon).", "Our DFT code, HSE06 single point with band energies (18 atoms, 32 k-points, bands at 1 k-point): 2.8 min on 32 vCPUs (Intel Xeon).", "Our DFT code, r²SCAN single point with band energies (18 atoms, 64 k-points, bands at 4 k-points): 84 s on 4 vCPUs (Intel Xeon).", "Our DFT code, r²SCAN DFPT Γ-point phonons, permittivity and Born charges with their ground state (18 atoms, 75 k-points, 192-point k-mesh for the field's response in a reduced basis): 44 min on 16 vCPUs (Intel Xeon).", "pydefect, finite-size charge corrections, 13 runs: 2 to 3 s each on 4 vCPUs, summing to 36 s.", "Its runs, timed or not, include those on the perfect crystal, and any on an element, but not those behind its hull of competing phases."]}}